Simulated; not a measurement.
{"formula": "CH5MnO4P", "space_group": "Pnma", "property": "electric field gradients and quadrupole couplings", "method": {"name": "r²SCAN+rVV10", "program": "dft", "known_error": "In our tests on 74 crystals, none a known magnet or with a U, 83 quadrupole couplings lay typically 10% from the measured ones, but small ones can be far off, and in four salts with nearly degenerate d orbitals Fe's Mössbauer splittings were mostly 1.6 to 3 times too large."}, "notes": ["The gradients are for atoms at rest. Vzz is the tensor's principal value of largest size. A coupling is the size of eQVzz/h, for the isotope's tabulated quadrupole moment Q (Stone, IAEA, INDC(NDS)-0833, 2021). A site's number counts its element's sites in the structure's order.", "The gradients are those of the magnetic state, whose order, uneven filling of the orbitals or slight distortion can give a site a gradient or an asymmetry that the structure's symmetry forbids. Where it makes a site's atoms differ, the largest is given. An NQR line leaves out the hyperfine field of that order, which would split it.", "Our tests had no ²H. Where water or a CH₃, NH₃ or NH₄ group turns, a measured coupling is an average, and can be far smaller.", "The remaining notes are on the crystal's structure and ground state.", "Without a U, the gap in r²SCAN+rVV10 of a compound with moments on an open d shell can be several times too narrow.", "r²SCAN+rVV10 can choose the wrong magnetic order, or give one to a crystal that really has none."], "caution": "Some of these results are doubtful; see the notes after them.", "structure": {"cell": {"a": 16.972, "b": 5.778, "c": 4.82}, "sites": [["Mn", "4c", 0.2359, 0.25, 0.1777], ["H", "4c", 0.4645, 0.25, 0.0321], ["H", "8d", 0.018, 0.5969, 0.2178], ["H", "8d", 0.1472, 0.116, 0.7302], ["C", "4c", 0.4547, 0.25, 0.8084], ["P", "4c", 0.3513, 0.25, 0.7391], ["O", "4c", 0.1443, 0.25, 0.8525], ["O", "4c", 0.3381, 0.25, 0.4285], ["O", "8d", 0.186, 0.5362, 0.3839]], "relaxed_in": "r²SCAN+rVV10", "starting_structure": "a calculated one from the Materials Project"}, "values": {"sites": {"Mn": {"Vzz_1e21_V_per_m2": 1.47, "asymmetry": 0.93, "Vzz_axis": "at 52° to its shortest bond (to O)", "isotope": "55Mn", "quadrupole_coupling_size_MHz": 11.7, "highest_NQR_line_MHz": 3.13}, "H1": {"Vzz_1e21_V_per_m2": 2.83, "asymmetry": 0.01, "isotope": "2H", "quadrupole_coupling_size_MHz": 0.196, "highest_NQR_line_MHz": 0.147}, "H2": {"Vzz_1e21_V_per_m2": 2.86, "asymmetry": 0.01, "isotope": "2H", "quadrupole_coupling_size_MHz": 0.198, "highest_NQR_line_MHz": 0.149}, "H3": {"Vzz_1e21_V_per_m2": 3.75, "asymmetry": 0.09, "isotope": "2H", "quadrupole_coupling_size_MHz": 0.259, "highest_NQR_line_MHz": 0.2}, "C": {"Vzz_1e21_V_per_m2": -0.068, "asymmetry": 0.86}, "P": {"Vzz_1e21_V_per_m2": -2.8, "asymmetry": 0.76}, "O1": {"Vzz_1e21_V_per_m2": -13.6, "asymmetry": 0.77, "isotope": "17O", "quadrupole_coupling_size_MHz": 8.44, "highest_NQR_line_MHz": 2.32}, "O2": {"Vzz_1e21_V_per_m2": 7.99, "asymmetry": 0.19, "isotope": "17O", "quadrupole_coupling_size_MHz": 4.94, "highest_NQR_line_MHz": 1.47}, "O3": {"Vzz_1e21_V_per_m2": 7.71, "asymmetry": 0.25, "isotope": "17O", "quadrupole_coupling_size_MHz": 4.77, "highest_NQR_line_MHz": 1.41}}}, "ground_state": {"method": "r²SCAN+rVV10", "program": "dft", "energy_above_hull_meV_per_atom": 40, "magnetic_order": "antiferromagnetic"}, "notes_on_the_results": {"notes": ["By Löwdin's projections, Mn's d orbitals hold 5.24 electrons, and dxy + dx²−y² − (dxz + dyz)/2 − dz² is +0.01, with z along the axis of Vzz. These counts move charge from anions to cations, so they compare only between sites with like neighbours, and to about 0.03 electron. A positive imbalance makes Vzz more positive, but uneven p orbitals, which aren't counted, often outweigh it.", "Where the asymmetry is near 1, Vzz's sign and axis say little.", "The remaining notes are on the crystal's structure and ground state.", "The crystal's relaxation began in space group Pna2_1 with 48 atoms in the primitive cell, and ended within 0.03 Å of the higher symmetry of space group Pnma."]}, "run_times": {"this_property": ["r²SCAN+rVV10 single point with electric field gradients (48 atoms, 100 k-points, spin-polarised): 81 s on 16 vCPUs (AMD EPYC).", "r²SCAN+rVV10 single point (48 atoms, 100 k-points, spin-polarised): 98 s on 16 vCPUs (AMD EPYC).", "Together these used 48 vCPU-minutes."]}}